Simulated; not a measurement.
{"formula": "BaSrNbO4", "space_group": "I4mm", "property": "electric field gradients and quadrupole couplings", "method": {"name": "r²SCAN", "program": "dft", "known_error": "In our tests on 74 crystals, none a known magnet or with a U, 83 quadrupole couplings lay typically 10% from the measured ones, but small ones can be far off, and in four salts with nearly degenerate d orbitals Fe's Mössbauer splittings were mostly 1.6 to 3 times too large."}, "notes": ["The gradients are for atoms at rest. Vzz is the tensor's principal value of largest size. A coupling is the size of eQVzz/h, for the isotope's tabulated quadrupole moment Q (Stone, IAEA, INDC(NDS)-0833, 2021). A site's number counts its element's sites in the structure's order.", "The gradients are those of the magnetic state, whose order, uneven filling of the orbitals or slight distortion can give a site a gradient or an asymmetry that the structure's symmetry forbids. Where it makes a site's atoms differ, the largest is given. An NQR line leaves out the hyperfine field of that order, which would split it.", "The remaining notes are on the crystal's structure and ground state.", "Without a U, r²SCAN can turn an insulating oxide or halide with moments into a metal.", "r²SCAN can give a metal moments that are too large, or that the real one lacks, and can choose the wrong order."], "caution": "Some of these results are doubtful; see the notes after them.", "values": {"sites": {"Ba": {"Vzz_1e21_V_per_m2": -6.45, "asymmetry": 0.0, "isotope": "137Ba", "quadrupole_coupling_size_MHz": 36.8, "highest_NQR_line_MHz": 18.4}, "Sr": {"Vzz_1e21_V_per_m2": -4.0, "asymmetry": 0.0, "isotope": "87Sr", "quadrupole_coupling_size_MHz": 29.5, "highest_NQR_line_MHz": 4.92}, "Nb": {"Vzz_1e21_V_per_m2": 2.28, "asymmetry": 0.0, "Vzz_axis": "along c (towards a neighbouring O)", "isotope": "93Nb", "quadrupole_coupling_size_MHz": 17.6, "highest_NQR_line_MHz": 2.94}, "O1": {"Vzz_1e21_V_per_m2": 0.79, "asymmetry": 0.0, "isotope": "17O", "quadrupole_coupling_size_MHz": 0.486, "highest_NQR_line_MHz": 0.146}, "O2": {"Vzz_1e21_V_per_m2": -1.53, "asymmetry": 0.0, "isotope": "17O", "quadrupole_coupling_size_MHz": 0.946, "highest_NQR_line_MHz": 0.284}, "O3": {"Vzz_1e21_V_per_m2": null}}}, "structure": {"cell": {"a": 4.047, "c": 13.132}, "sites": [["Ba", "2a", 0, 0, 0], ["Sr", "2a", 0, 0, 0.2937], ["Nb", "2a", 0, 0, 0.6503], ["O", "2a", 0, 0, 0.4882], ["O", "2a", 0, 0, 0.8067], ["O", "4b", 0, 0.5, 0.153]], "relaxed_in": "r²SCAN", "starting_structure": "a calculated one from the Alexandria database"}, "ground_state": {"method": "r²SCAN", "program": "dft", "energy_above_hull_meV_per_atom": 56, "magnetic_order": "antiferromagnetic"}, "notes_on_the_results": {"notes": ["In 10²¹ V/m², Vzz comes out as −0.08 (asymmetry 0.35) at O3. That isn't given as a value, since it changes much with the k-points.", "At Nb, a coarser mesh of k-points changes the gradient by 18%.", "By Löwdin's projections, Nb's d orbitals hold 3.36 electrons, and dxy + dx²−y² − (dxz + dyz)/2 − dz² is +0.02, with z along the axis of Vzz. These counts move charge from anions to cations, so they compare only between sites with like neighbours, and to about 0.03 electron. A positive imbalance makes Vzz more positive, but uneven p orbitals, which aren't counted, often outweigh it.", "At Ba, Sr, O1 and O2, a coarser mesh of k-points may change the gradient by up to a quarter, or by 0.04 × 10²¹ V/m² where it is small."]}, "run_times": {"this_property": ["r²SCAN single point with electric field gradients, 2 runs (14 atoms, spin-polarised): 16 s (432 k-points) and 51 s (864 k-points) on 16 vCPUs.", "r²SCAN single point (14 atoms, 400 k-points, spin-polarised): 25 s on 16 vCPUs (AMD EPYC).", "Together these used 25 vCPU-minutes."]}}